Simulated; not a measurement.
{"formula": "CaLa3Cu2", "space_group": "Pmc2_1", "property": "Bader charges", "method": {"name": "r²SCAN, with Bader's analysis of the density", "program": "our DFT code", "known_error": "In our tests on over 100 crystals, our DFT code's and VASP's mean charges of an element differed by 0.01 e in the median, and by about 0.3 e at most, in perchlorates, where our DFT code's match a calculation with all the electrons."}, "notes": ["Sites are numbered by element in the order of the structure's list, and are given only where an element's atoms differ by 0.05 e or more.", "A Bader charge is not an oxidation state: in a salt it's usually smaller, and in an alloy it also counts how the atoms share the space.", "Our own script averages the atoms' charges, and gives any maximum of the density on a bond between two like atoms of a non-metal or metalloid to those atoms.", "Electrons between the atoms, as in an electride, count as an atom's unless the density has a maximum there."], "structure": {"cell": {"a": 5.093, "b": 9.082, "c": 7.32}, "sites": [["Ca", "2a", 0, 0.0757, 0], ["La", "2a", 0, 0.3454, 0.3652], ["La", "2b", 0.5, 0.1644, 0.653], ["La", "2b", 0.5, 0.4108, 0.0138], ["Cu", "2a", 0, 0.3439, 0.7615], ["Cu", "2b", 0.5, 0.1502, 0.2573]], "relaxed_in": "r²SCAN", "starting_structure": "a calculated one from the Alexandria database"}, "values": {"mean_charges_e": {"Ca": 1.22, "La": 0.83, "Cu": -1.86}, "charges_of_unlike_sites_e": {"Cu1": -1.83, "Cu2": -1.89}, "mean_basin_volumes_Å3": {"Ca": 16.9, "La": 28.8, "Cu": 33.0}}, "ground_state": {"method": "r²SCAN", "program": "our DFT code", "energy_above_hull_meV_per_atom": 28, "magnetic_order": "none"}, "run_times": {"this_property": ["Our DFT code, r²SCAN single point with Bader charges (12 atoms, 280 k-points): 35 s on 16 vCPUs (AMD EPYC)."]}}